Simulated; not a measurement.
{"material": "amorphous In₃₇Zn₃₇Mg₂₆ oxide", "family": "amorphous oxide semiconductors", "design": {"base": "In", "second": "Mg", "second_percent": 26, "third": "Zn", "third_percent": 37, "fourth": null, "fourth_percent": 0}, "nominal_atomic_percent": {"In": 16.93, "Mg": 11.9, "O": 54.23, "Zn": 16.93}, "method": "One cell of this glass, which learned potentials quenched from the melt and DFT then relaxed. One cell's values scatter about the glass's. Springs kept the hot anions from pairing. So fast a quench leaves more disorder than a real glass has, and the composition may really crystallise or unmix. VASP then calculated the cells in r²SCAN+rVV10 at one k-point, without spin. A cell counts as relaxed if no force is over 0.15 eV/Å. A learned potential proposes how the ions follow a strain or a field, and directions in which it slides are pinned. That can leave one cell's modulus a fifth too high. The moduli are Voigt's averages, an upper bound. Neighbours are counted within 1.32 times the cation's usual distance to its three nearest anions, and their means are over the cations. The mean bond length averages each kind of bond's median. The formation energy is from the elements' crystals and molecules, whose runs had their own cutoff and k-meshes, with no correction. The electrons' responses are plain r²SCAN's. The spectrum is of independent electrons on a finer mesh, with the empty bands raised by HSE06's shift. Tauc's line is fitted where α is 30,000 to 200,000 per cm, and no gap is given where it ends well below the cells' lowest transitions. The index is at 633 nm, from ε∞ in a finite field, with that spectrum's dispersion.", "check_against_measurements": {"summary": "Against measurements on dense films and bulk glasses of oxides and oxynitrides, this method's mean error, and its root-mean-square error in a change, were: density 1% low and 5% (45 cases); Young's modulus 18% low and 21% (29 cases); index 1% high and 3% (34 cases); dielectric constant κ 3% low and 37% (76 cases); Tauc gap 13% low and 23% (31 cases, and 1 with no value). Over amorphous materials of all sorts, they were 1% high and 2% for 50 bond lengths, and 1% high and 13% for 53 coordination numbers. No formation energy or thermal conductivity was compared.", "properties": {"density": {"bar": "met", "least_change_taken_as_resolved": "12%"}, "Young's modulus": {"bar": "missed, with an error in a change of 21% (23% among films), against a bar of 11% and 64% for predicting no change", "least_change_taken_as_resolved": "26%"}, "refractive index": {"bar": "missed, with an error in a change of 4.1% among films, against a bar of 3.5% and 19% for predicting no change", "least_change_taken_as_resolved": "7%"}, "dielectric constant κ": {"bar": "missed, with an error in a change of 37% (45% among films), against a bar of 15% and 90% for predicting no change", "least_change_taken_as_resolved": "57%"}, "mean bond length": {"bar": "missed, with an error in a change of 2.7% among films, against a bar of 2% and 22% for predicting no change", "least_change_taken_as_resolved": "4%"}, "mean coordination number": {"bar": "missed, with an error in a change of 13% (15% among films), against a bar of 10% and 69% for predicting no change", "least_change_taken_as_resolved": "17%"}}}, "atoms_in_the_cell": {"In": 18, "Mg": 12, "O": 56, "Zn": 17}, "density_g_per_cm3": 5.536, "youngs_modulus_gpa": 104.09, "mean_coordination": 4.723, "mean_bond_length_angstrom": 2.073, "formation_energy_ev_per_atom": -1.941, "bulk_modulus_gpa": 103.69, "shear_modulus_gpa": 39.052, "failures": [], "structure_from_the_learned_potential": {"cubic_cell_side_angstrom": 10.96, "positions_angstrom": {"In": [[6.799, 6.295, 4.286], [3.734, 1.762, 6.844], [1.286, 6.308, 2.037], [3.04, 9.561, 6.152], [9.641, 4.535, 7.521], [7.386, 4.302, 10.433], [6.102, 1.386, 4.536], [1.03, 3.33, 4.0], [6.111, 4.622, 6.925], [0.681, 0.673, 5.896], [1.765, 2.893, 9.407], [4.2, 4.254, 3.832], [0.005, 8.852, 3.733], [5.218, 2.059, 10.236], [1.205, 0.717, 1.434], [8.956, 3.146, 4.92], [9.222, 0.534, 10.865], [5.207, 6.49, 1.508]], "Mg": [[3.942, 10.053, 0.796], [4.514, 4.979, 9.486], [7.355, 3.702, 2.368], [5.715, 9.637, 5.027], [3.195, 6.731, 4.964], [6.785, 1.617, 7.578], [10.521, 8.663, 0.521], [10.096, 5.814, 4.058], [9.368, 0.705, 2.879], [9.645, 1.592, 7.878], [3.215, 1.087, 3.717], [1.521, 4.114, 6.667]], "O": [[3.231, 5.332, 2.073], [8.614, 4.675, 1.137], [3.002, 3.496, 7.82], [9.106, 9.915, 3.946], [5.617, 2.733, 6.174], [0.536, 5.597, 7.885], [10.224, 7.217, 2.556], [3.987, 8.151, 1.35], [8.169, 10.77, 1.47], [0.173, 2.81, 7.938], [1.669, 1.122, 10.421], [0.963, 7.275, 0.194], [1.39, 10.03, 4.825], [2.141, 2.099, 5.354], [5.036, 5.624, 5.258], [4.655, 8.961, 7.625], [4.177, 8.47, 4.663], [4.69, 2.337, 3.344], [7.978, 5.577, 6.554], [0.974, 4.217, 10.889], [10.538, 10.04, 9.885], [2.409, 7.552, 6.618], [10.488, 1.713, 4.349], [2.995, 9.584, 10.044], [2.063, 2.371, 2.432], [6.202, 3.499, 8.861], [3.682, 3.401, 10.505], [8.794, 7.905, 0.121], [10.274, 7.403, 5.37], [5.009, 1.021, 8.386], [4.207, 0.258, 5.336], [0.149, 4.662, 2.695], [8.306, 0.78, 9.031], [1.817, 7.552, 3.595], [6.113, 10.563, 3.258], [5.326, 0.117, 0.029], [8.166, 8.285, 8.053], [8.433, 2.755, 6.905], [0.0, 10.058, 1.889], [8.351, 4.9, 3.892], [9.966, 10.866, 6.918], [6.748, 2.555, 0.695], [5.875, 5.698, 10.738], [5.365, 6.216, 8.022], [2.93, 10.687, 2.301], [3.01, 6.276, 9.566], [7.837, 2.088, 3.499], [6.896, 0.146, 6.11], [5.891, 4.973, 2.765], [6.954, 8.091, 5.496], [10.206, 1.81, 1.244], [2.412, 4.814, 4.906], [7.014, 7.464, 2.494], [10.667, 4.371, 5.519], [2.125, 0.098, 7.469], [8.913, 5.206, 9.327]], "Zn": [[1.056, 5.846, 9.748], [0.639, 6.996, 6.606], [4.561, 10.251, 9.049], [9.144, 9.876, 8.494], [2.825, 7.792, 10.735], [7.596, 9.306, 2.696], [2.682, 3.706, 1.141], [8.617, 6.624, 1.536], [8.509, 7.042, 9.496], [1.448, 10.535, 9.267], [3.668, 7.217, 8.029], [8.566, 10.456, 5.633], [6.434, 0.683, 1.571], [6.256, 7.859, 7.385], [10.356, 3.786, 1.057], [3.144, 8.927, 3.102], [8.628, 7.449, 6.314]]}}, "structure_relaxed_by_dft": {"cubic_cell_side_angstrom": 10.941, "positions_angstrom": {"In": [[6.777, 6.291, 4.28], [3.727, 1.76, 6.827], [1.279, 6.291, 2.03], [3.035, 9.541, 6.139], [9.627, 4.528, 7.505], [7.388, 4.281, 10.414], [6.093, 1.373, 4.527], [1.026, 3.322, 3.993], [6.096, 4.614, 6.909], [0.673, 0.674, 5.893], [1.779, 2.898, 9.389], [4.19, 4.237, 3.819], [0.004, 8.837, 3.725], [5.22, 2.05, 10.211], [1.203, 0.718, 1.426], [8.934, 3.138, 4.912], [9.189, 0.541, 10.851], [5.198, 6.476, 1.503]], "Mg": [[3.937, 10.031, 0.791], [4.529, 4.978, 9.479], [7.342, 3.696, 2.364], [5.705, 9.615, 5.016], [3.189, 6.713, 4.959], [6.776, 1.614, 7.563], [10.496, 8.656, 0.514], [10.069, 5.801, 4.05], [9.347, 0.707, 2.88], [9.626, 1.584, 7.873], [3.209, 1.085, 3.705], [1.525, 4.118, 6.653]], "O": [[3.228, 5.334, 2.067], [8.599, 4.669, 1.137], [3.011, 3.502, 7.798], [9.094, 9.898, 3.934], [5.608, 2.731, 6.147], [0.532, 5.592, 7.871], [10.196, 7.201, 2.553], [3.984, 8.138, 1.35], [8.157, 10.751, 1.475], [0.186, 2.794, 7.917], [1.672, 1.129, 10.399], [0.948, 7.266, 0.193], [1.383, 10.01, 4.822], [2.141, 2.092, 5.34], [5.019, 5.612, 5.246], [4.643, 8.947, 7.608], [4.177, 8.441, 4.65], [4.689, 2.321, 3.326], [7.961, 5.568, 6.544], [0.976, 4.212, 10.873], [10.511, 10.036, 9.869], [2.405, 7.545, 6.615], [10.468, 1.708, 4.337], [2.989, 9.564, 10.029], [2.063, 2.364, 2.432], [6.194, 3.497, 8.843], [3.69, 3.397, 10.487], [8.76, 7.916, 0.118], [10.254, 7.393, 5.352], [4.999, 1.027, 8.364], [4.201, 0.252, 5.324], [0.142, 4.655, 2.698], [8.272, 0.788, 9.017], [1.808, 7.534, 3.593], [6.103, 10.538, 3.253], [5.32, 0.112, 0.022], [8.144, 8.267, 8.034], [8.418, 2.75, 6.896], [0.013, 10.033, 1.883], [8.324, 4.888, 3.886], [9.945, 10.84, 6.914], [6.757, 2.541, 0.689], [5.904, 5.71, 10.712], [5.35, 6.201, 8.005], [2.924, 10.669, 2.29], [3.009, 6.247, 9.566], [7.82, 2.081, 3.488], [6.882, 0.143, 6.103], [5.876, 4.955, 2.755], [6.948, 8.086, 5.48], [10.189, 1.807, 1.247], [2.405, 4.806, 4.89], [6.991, 7.449, 2.489], [10.644, 4.364, 5.512], [2.123, 0.1, 7.454], [8.906, 5.184, 9.311]], "Zn": [[1.045, 5.846, 9.73], [0.633, 7.001, 6.598], [4.557, 10.236, 9.036], [9.113, 9.849, 8.486], [2.817, 7.772, 10.723], [7.591, 9.281, 2.676], [2.678, 3.703, 1.136], [8.595, 6.614, 1.531], [8.46, 7.017, 9.49], [1.443, 10.517, 9.25], [3.656, 7.204, 8.032], [8.545, 10.402, 5.631], [6.419, 0.686, 1.582], [6.243, 7.844, 7.372], [10.338, 3.781, 1.056], [3.135, 8.908, 3.094], [8.618, 7.436, 6.3]]}}, "run_times": ["melt and quench on the learned potential PET-MAD-S 1.6 (with VASP's single points, to correct its pressure), 6 runs (98 to 103 atoms): 2,093 to 3,925 s each on 16 vCPUs (AMD EPYC, Intel Xeon).", "r²SCAN+rVV10 relaxation in VASP, 6 runs (98 to 103 atoms): 694 to 2,900 s each on 16 vCPUs (AMD EPYC, Intel Xeon).", "r²SCAN response to a field in VASP, 4 runs (98 to 103 atoms): 1,499 to 3,097 s each on 16 vCPUs (AMD EPYC, Intel Xeon).", "r²SCAN+rVV10 force constants in VASP, 4 runs (98 to 103 atoms): 1,104 to 1,992 s each on 16 vCPUs (AMD EPYC).", "r²SCAN+rVV10 elastic constants in VASP, 6 runs (98 to 103 atoms): 1,973 to 3,551 s each on 16 vCPUs (AMD EPYC, Intel Xeon).", "HSE06 levels in VASP, 4 runs (98 to 103 atoms): 253 to 365 s each on 16 vCPUs (AMD EPYC, Intel Xeon).", "r²SCAN optical spectrum in VASP, 4 runs (98 to 103 atoms): 1,105 to 1,343 s each on 16 vCPUs (AMD EPYC, Intel Xeon)."]}